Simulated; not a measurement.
{"formula": "Li2MoO3(TeO3)", "space_group": "P2_1/c", "property": "relaxed structure and ground state", "method": {"name": "PBEsol", "program": "VASP 6.6.1", "in_general": "The crystal is relaxed with density functional theory in VASP, a plane-wave PAW code, using PBEsol, a GGA functional, with spin. DFT starts from a learned potential's guess (PET-MAD or PET-OMat) where that lies near the starting structure, and from the starting structure too where the guess goes far. A few collinear magnetic orders are tried wherever a moment survives, and the relaxation keeps the starting symmetry unless such an order lowers it. All this is at 0 K, for perfectly ordered crystals, without zero-point energy, spin–orbit coupling, a Hubbard U or long-range dispersion forces. VASP gives the energies, forces and stresses, and our own optimiser moves the atoms and the cell, with the stress corrected for the finite cutoff."}, "structure": {"cell": {"a": 5.339, "b": 13.046, "c": 8.418, "beta": 124.97}, "sites": [["Li", "4e", 0.0377, 0.0672, 0.2344], ["Li", "4e", 0.2637, 0.1482, 0.0205], ["Mo", "4e", 0.4733, 0.0923, 0.7548], ["Te", "4e", 0.1852, 0.7071, 0.9341], ["O", "4e", 0.1453, 0.0583, 0.7517], ["O", "4e", 0.1895, 0.6936, 0.7029], ["O", "4e", 0.2265, 0.2501, 0.6952], ["O", "4e", 0.3068, 0.02, 0.159], ["O", "4e", 0.3259, 0.0953, 0.508], ["O", "4e", 0.3322, 0.6536, 0.4629]], "relaxed_in": "PBEsol", "starting_structure": "a measured one from the Crystallography Open Database", "before_relaxation": {"space_group": "P2_1/c", "cell": {"a": 5.383, "b": 13.003, "c": 8.454, "beta": 124.62}, "sites": [["Li", "4e", 0.0323, 0.07, 0.2329], ["Li", "4e", 0.2581, 0.1476, 0.0164], ["Mo", "4e", 0.4702, 0.0897, 0.7528], ["Te", "4e", 0.1861, 0.7078, 0.9346], ["O", "4e", 0.1642, 0.0534, 0.7641], ["O", "4e", 0.1935, 0.6919, 0.7115], ["O", "4e", 0.2164, 0.2489, 0.6916], ["O", "4e", 0.3038, 0.0197, 0.1633], ["O", "4e", 0.3102, 0.0909, 0.5079], ["O", "4e", 0.3346, 0.6559, 0.4671]]}}, "values": {"volume_Å3_per_atom": 12.01, "density_g_per_cm3": 4.61, "formation_energy_eV_per_atom": -1.858, "band_gap_eV": 2.86, "least_direct_gap_eV": 2.96, "magnetic_order": "none"}, "measured": ["Measured at 293 K: a = 5.383 Å, b = 13.003 Å, c = 8.454 Å and β = 124.62° (Nguyen and Halasyamani, Inorganic Chemistry, 2012; COD 4330275). The relaxed volume is 1.3% smaller. In the measured cell, the relaxed fractional coordinates put every atom within 0.12 Å of its measured place."], "notes_on_the_results": {"notes": ["Relaxed Li₂MoO₃(TeO₃): space group P2_1/c, 40 atoms in the primitive cell, 12.01 Å³ per atom, 4.61 g/cm³", "Neighbours: Li1 has 5 O (4 at 1.94 to 2.04 and 1 at 2.68 Å) [1 more O at 2.94 Å]. Li2 has 5 O at 1.98 to 2.29 Å. Mo has 6 O (3 at 1.75 to 1.79 and 3 at 2.09 to 2.34 Å) [MoO₆ octahedron, uneven bonds, angles 76 to 104°]. Te has 4 O (3 at 1.89 to 1.97 and 1 at 2.48 Å) [TeO₃ trigonal pyramid]. O1 has 1 Mo at 1.79 Å, 2 Li at 1.94 and 2.29 Å and 1 Te at 2.48 Å. O2 has 1 Te at 1.97 Å, 1 Mo at 2.09 Å and 1 Li at 2.13 Å. O3 has 1 Te at 1.89 Å, 2 Li at 2.07 and 2.68 Å and 1 Mo at 2.34 Å. O4 has 1 Mo at 1.75 Å and 2 Li at 1.97 and 1.98 Å. O5 has 1 Mo at 1.75 Å and 1 Li at 1.94 Å. O6 has 1 Te at 1.94 Å, 2 Li at 2.04 and 2.08 Å and 1 Mo at 2.13 Å. The shortest Li–Li distance is 2.88 Å and Li–Mo 3.11 Å.", "Formation energy: −1.858 eV per atom, from bcc Li (space group Im-3m), bcc Mo (space group Im-3m), trigonal Te (space group P3_121) and O₂ molecules.", "Magnetism: no moments survive from a start with parallel spins.", "Band gap (PBEsol): 2.86 eV, indirect, from Γ to the zone-boundary point k = (0, 0.5, 0.5). The least direct gap is 2.96 eV, at Γ. Here k is in the reciprocal axes of the conventional cell."]}, "run_times": {"this_calculation": ["The learned potential PET-MAD, first guess at the structure, which DFT may not use (40 atoms): 56 s on 4 vCPUs (AMD EPYC).", "VASP, PBEsol single point, 2 runs (40 atoms): 2.5 min (12 k-points, spin-polarised, light settings) and 4.2 min (48 k-points) on 32 vCPUs (AMD EPYC).", "The learned potential PET-OMat, finite-difference Hessian to precondition DFT's relaxation (40 atoms): 15 s on 4 vCPUs (Intel Xeon).", "VASP, PBEsol relaxation (40 atoms, 12 k-points, 5 steps): 5.7 min on 32 vCPUs (AMD EPYC).", "VASP, PBEsol single point with band energies (40 atoms, 20 k-points, bands at 125 k-points): 11 min on 32 vCPUs (AMD EPYC).", "Together these used 13 vCPU-hours."]}}